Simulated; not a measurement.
{"formula": "Tl2MnCr2Te6", "space_group": "C2/m", "property": "electric field gradients and quadrupole couplings", "method": {"name": "r²SCAN+rVV10", "program": "dft", "known_error": "In our tests on 74 crystals, none a known magnet or with a U, 83 quadrupole couplings lay typically 10% from the measured ones, but small ones can be far off, and in four salts with nearly degenerate d orbitals Fe's Mössbauer splittings were mostly 1.6 to 3 times too large."}, "notes": ["The gradients are for atoms at rest. Vzz is the tensor's principal value of largest size. A coupling is the size of eQVzz/h, for the isotope's tabulated quadrupole moment Q (Stone, IAEA, INDC(NDS)-0833, 2021). A site's number counts its element's sites in the structure's order.", "Spin–orbit coupling is left out, which can move the gradients at and beside Tl and Te. In our tests it moved some heavy elements' by next to nothing, and Bi's in Bi₂Se₃ by over half.", "We haven't compared a gradient at Tl with measurement, so the known error doesn't cover it.", "The gradients are those of the magnetic state, whose order, uneven filling of the orbitals or slight distortion can give a site a gradient or an asymmetry that the structure's symmetry forbids. Where it makes a site's atoms differ, the largest is given. An NQR line leaves out the hyperfine field of that order, which would split it.", "The remaining notes are on the crystal's structure and ground state.", "r²SCAN+rVV10 can give a metal moments that are too large, or that the real one lacks, and can choose the wrong order."], "caution": "Some of these results are doubtful; see the notes after them.", "structure": {"cell": {"a": 6.955, "b": 12.098, "c": 8.058, "beta": 107.11}, "sites": [["Tl", "4g", 0, 0.1676, 0], ["Mn", "2c", 0, 0, 0.5], ["Cr", "4h", 0, 0.3293, 0.5], ["Te", "4i", 0.2709, 0, 0.3113], ["Te", "8j", 0.2352, 0.1667, 0.694]], "relaxed_in": "r²SCAN+rVV10", "starting_structure": "a calculated one from the Alexandria database"}, "values": {"sites": {"Tl": {"Vzz_1e21_V_per_m2": -10.3, "asymmetry": 0.27}, "Mn": {"Vzz_1e21_V_per_m2": -0.83, "asymmetry": 0.57, "Vzz_axis": "at 13° to its shortest bond (to Te)", "isotope": "55Mn", "quadrupole_coupling_size_MHz": 6.63, "highest_NQR_line_MHz": 1.88}, "Cr": {"Vzz_1e21_V_per_m2": 0.73, "asymmetry": 0.02, "isotope": "53Cr", "quadrupole_coupling_size_MHz": 2.65, "highest_NQR_line_MHz": 1.33}, "Te1": {"Vzz_1e21_V_per_m2": -3.4, "asymmetry": 0.6}, "Te2": {"Vzz_1e21_V_per_m2": 11.2, "asymmetry": 0.49}}}, "ground_state": {"method": "r²SCAN+rVV10", "program": "dft", "energy_above_hull_meV_per_atom": 22, "magnetic_order": "ferromagnetic"}, "notes_on_the_results": {"notes": ["By Löwdin's projections, Mn's d orbitals hold 5.45 electrons, and dxy + dx²−y² − (dxz + dyz)/2 − dz² is +0.01, with z along the axis of Vzz. These counts move charge from anions to cations, so they compare only between sites with like neighbours, and to about 0.03 electron. A positive imbalance makes Vzz more positive, but uneven p orbitals, which aren't counted, often outweigh it.", "At Tl, Cr, Te1 and Te2, a coarser mesh of k-points may change the gradient by up to a quarter, or by 0.04 × 10²¹ V/m² where it is small."]}, "run_times": {"this_property": ["r²SCAN+rVV10 single point with electric field gradients, 2 runs (11 atoms, spin-polarised): 1.8 min (294 k-points) and 3.4 min (648 k-points) on 16 vCPUs (Intel Xeon).", "r²SCAN+rVV10 single point (11 atoms, 320 k-points, spin-polarised): 3.0 min on 16 vCPUs (Intel Xeon).", "Together these used 2.2 vCPU-hours."]}}